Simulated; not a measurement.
{"formula": "SnF2", "space_group": "P-3m1", "property": "effective masses", "method": {"name": "r²SCAN+rVV10 without spin–orbit coupling or phonons, as the bare bands' conductivity masses, averaged over each edge's carriers at 300 K", "program": "The DFT code and BoltzTraP2 26.3.1", "known_error": "In our tests against HSE06 with spin–orbit coupling, r²SCAN's mean masses were 8% off for the electrons of 12 semiconductors and 13% off for the holes of nine, which were mostly too light."}, "notes": ["A carrier's mass is the harmonic mean over directions.", "The distance to the next band is the least at one k-point, among the states within 0.1 eV of the edge.", "The remaining notes are on the crystal's structure and ground state.", "The gap of a halide in r²SCAN+rVV10 is typically 25 to 35% too narrow, by our tests."], "values": {"electron_mass_mₑ": 0.78, "electron_masses_by_direction_mₑ": {"in the ab plane": 0.87, "along c": 0.65}, "electron_density_of_states_mass_mₑ": 1.9, "effective_density_of_conduction_states_at_300_K_per_cm3": 6.5e+19, "conduction_bottom_at": "L", "distance_to_the_next_conduction_band_eV": 0.82, "hole_mass_mₑ": 2.2, "hole_masses_by_direction_mₑ": {"in the ab plane": 1.6, "along c": 6.1}, "hole_density_of_states_mass_mₑ": 2.5, "effective_density_of_valence_states_at_300_K_per_cm3": 1e+20, "valence_top_at": "Γ", "distance_to_the_next_valence_band_eV": 1.09}, "structure": {"cell": {"a": 6.397, "c": 4.449}, "sites": [["Sn", "1a", 0, 0, 0], ["Sn", "2d", "1/3", "2/3", 0.4375], ["F", "6i", 0.1864, 0.8136, 0.7298]], "relaxed_in": "r²SCAN+rVV10", "starting_structure": "a calculated one from the Alexandria database"}, "ground_state": {"method": "r²SCAN+rVV10", "program": "dft", "energy_above_hull_meV_per_atom": 111, "magnetic_order": "none"}, "notes_on_the_results": {"notes": ["The remaining notes are on the crystal's structure and ground state.", "The crystal lies 111 meV per atom above another structure of this formula, one from our own calculations in space group Pbcn.", "Another structure of this formula, a measured one (COD 1523455) in space group C2/c, lies 106 meV per atom below the crystal."]}, "run_times": {"this_property": ["r²SCAN+rVV10 single point with band energies (9 atoms, 60 k-points, bands at 53 k-points): 5 s on 4 vCPUs (AMD EPYC).", "r²SCAN+rVV10 single point with band energies, 4 runs (9 atoms, 60 k-points): from 5 s (bands at 287 k-points) to 5 s (bands at 320 k-points) on 16 vCPUs (AMD EPYC), summing to 20 s.", "BoltzTraP2, band interpolation and Boltzmann transport (9 atoms, 2 bands, 560 irreducible k-points): 6 s on 4 vCPUs (AMD EPYC).", "Together these used 6.1 vCPU-minutes."]}}